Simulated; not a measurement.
{"formula": "Ag5Zn4Sn", "space_group": "P4/mmm", "property": "optical response and colour of a metal", "method": {"name": "r²SCAN", "program": "dft", "known_error": "In our tests on 21 metals, its reflectance near 633 nm missed the measured one by 4 percentage points in the median, but by 19 to 28 in copper, TiN and AuAl₂, and in an earlier test by 38 in VN."}, "notes": ["The spectrum is that of independent particles, without local fields or spin–orbit coupling. The free electrons' damping isn't calculated, but taken as 0.1 eV. The transitions between bands are smeared by 0.1 eV, and their lifetimes, which would smooth peaks and dips, are left out.", "A reflectance is a flat surface's at normal incidence, and the colour is that of its mirror reflection in daylight. They and ε are means over polarisations. The film is free-standing and has that mean ε, and the sunlight is AM1.5G. The sphere is far smaller than the wavelength, and a value for a range is a mean over photon energy.", "r²SCAN puts the filled d bands of Ag too high, so any transitions from them begin too low, in a true metal by some tenths of an eV.", "The lowest plasmon is taken as the first energy at which ε₁ rises through zero with an ε₂ under 2, or under 5 if that zero is sharp. The strongest peak of energy loss can lie far higher. Over 8 eV ε₁ often grazes zero, so the plasmon can be many eV wide, and another zero could have counted. Its energy hasn't been tested against measurement.", "The remaining notes are on the crystal's structure and ground state.", "r²SCAN puts grey tin, the reference for Sn, about 0.1 eV per atom too far below white tin, the metal (against the real difference in Mehl et al., arXiv:2010.07168). So a metal's formation energy can be about 0.1 eV too high for each Sn atom, as our fit to measured intermetallics also finds, with a wide scatter. That changes its energy above the hull only where elemental Sn is a competing phase."], "structure": {"cell": {"a": 3.039, "c": 18.245}, "sites": [["Ag", "1a", 0, 0, 0], ["Ag", "2g", 0, 0, 0.1837], ["Ag", "2g", 0, 0, 0.3685], ["Zn", "2h", 0.5, 0.5, 0.0922], ["Zn", "2h", 0.5, 0.5, 0.2768], ["Sn", "1d", 0.5, 0.5, 0.5]], "relaxed_in": "r²SCAN", "starting_structure": "a calculated one from the Alexandria database"}, "values": {"unscreened_plasma_energy_of_free_electrons_eV": 7.69, "least_unscreened_plasma_energy_over_polarisations_eV": 6.82, "polarisation_of_plasmon_and_onset": "across c", "lowest_plasmon_eV": 10.87, "interband_onset_eV": null, "reflectance_percent": {"450 nm": 73, "550 nm": 75, "633 nm": 80, "650 nm": 82}, "permittivity_at_633_nm": {"ε1": -19, "ε2": 11}, "interband_ε2": {"0.5 eV": 110, "0.75 eV": 86, "1 eV": 30, "1.25 eV": 19, "1.5 eV": 16, "2 eV": 11, "3 eV": 7.8, "5 eV": 3.2}, "plasmonic_quality_−ε1/ε2_at_633_nm": 1.7, "colour_CIELAB": {"L*": 90, "a*": 1, "b*": 2, "C*": 2}, "sunlight_absorbed_by_an_opaque_piece_percent": 17, "daylight_through_a_10_nm_film_percent": 26, "width_of_hyperbolic_range_eV": 0.0, "absorption_of_a_small_sphere_in_water_um2_per_um3": {"400 to 700 nm": 14, "700 to 1350 nm": 1.6}, "mean_interband_ε2_from_800_to_2500_nm": 49}, "ground_state": {"method": "r²SCAN", "program": "dft", "energy_above_hull_meV_per_atom": 59, "magnetic_order": "none"}, "notes_on_the_results": {"notes": ["The free electrons' plasma energy is 7.69 eV (8.1 across c and 6.8 along c). The plasmon is given for light polarised across c, where the crystal conducts best. With the transitions between bands, the lowest plasmon lies at 10.87 eV, where that polarisation's ε₁ rises through zero and ε₂, with the free electrons' part, is 1.5.", "For light polarised across c, the ε₂ of the transitions between bands is already over 1 at 0.3 eV, the lowest energy that is looked at, so no onset is given. A clear window, in which it stays under 1 just above the plasmon, is looked for only where the plasmon lies under 5 eV.", "The absorption of a small sphere of it in water has no strong, clear peak between 0.5 and 5 eV, but rises to 154 μm² per μm³ by 5 eV. The sphere's plasmon needs ε₁ near −3.5 and a small ε₂."]}, "run_times": {"this_property": ["r²SCAN single point with independent-particle optics (10 atoms, 392 k-points, 132 bands, k·p interpolation between the k-points): 2.3 min on 4 vCPUs (Intel Xeon)."]}}